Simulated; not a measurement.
{"formula": "Sr2ZnRuO6", "space_group": "P2_1/c", "property": "Mössbauer parameters", "of": {"nucleus": "99Ru"}, "method": {"name": "r²SCAN", "program": "dft", "known_error": "In our tests its isomer shifts missed 11 measured ones by 0.06 mm/s on average, of a range of 1.9."}, "notes": ["The parameters are for atoms at rest. Velocities are for the γ ray of 89.4 keV. The coupling is eQVzz, for the excited level's tabulated quadrupole moment Q of +231 mb (Stone, IAEA, INDC(NDS)-0833, 2021).", "The hyperfine field rests on the calculated magnetic order, leaves out its orbital and dipolar parts, which can be as large, and isn't given as a value. In our tests on two oxides, with parallel spins, it was 0.9 and 2.9 times the measured one.", "The isomer shift is against Ru metal, from the density at the nucleus by a straight line that is fitted to the measured shifts of 11 sites. Four of those are complex ions, which we calculated in salts of our own choice. We haven't compared this nucleus's calculated couplings with measured ones.", "The gradients are those of the magnetic state, whose order, uneven filling of the orbitals or slight distortion can give a site a gradient or an asymmetry that the structure's symmetry forbids.", "The gradient at Ru depends on how its open d shell is filled, which spin–orbit coupling, left out here, can change. In our tests on four salts of Fe with nearly degenerate d orbitals, the splittings were mostly 1.6 to 3 times too large.", "The remaining notes are on the crystal's structure and ground state.", "Without a U, r²SCAN can turn an insulating oxide or halide with moments into a metal.", "r²SCAN can give a metal moments that are too large, or that the real one lacks, and can choose the wrong order."], "caution": "Some of these results are doubtful; see the notes after them.", "structure": {"cell": {"a": 5.594, "b": 5.559, "c": 9.647, "beta": 125.36}, "sites": [["Sr", "4e", 0.2519, 0.0161, 0.7496], ["Zn", "2a", 0, 0, 0], ["Ru", "2d", 0.5, 0, 0.5], ["O", "4e", 0.2103, 0.004, 0.2592], ["O", "4e", 0.2643, 0.72, 0.0257], ["O", "4e", 0.3073, 0.2369, 0.0252]], "relaxed_in": "r²SCAN", "starting_structure": "a calculated one from the Open Quantum Materials Database"}, "values": {"sites": {"Ru": {"isomer_shift_mm_per_s": 0.29, "quadrupole_coupling_mm_per_s": -0.09, "Vzz_1e21_V_per_m2": -1.15, "asymmetry": 0.21, "Vzz_axis": "at 34° to its shortest bond (to O)", "contact_hyperfine_field_T": null}}}, "ground_state": {"method": "r²SCAN", "program": "dft", "energy_above_hull_meV_per_atom": 10, "magnetic_order": "ferromagnetic"}, "notes_on_the_results": {"notes": ["At Ru, a coarser mesh of k-points changes the quadrupole coupling by 0.01 mm/s.", "At Ru the calculation gives a contact hyperfine field of −35.9 T, counted as positive along the crystal's net spin moment.", "By Löwdin's projections, Ru's d orbitals hold 5.92 electrons, and dxy + dx²−y² − (dxz + dyz)/2 − dz² is −0.02, with z along the axis of Vzz. These counts move charge from anions to cations, so they compare only between sites with like neighbours, and to about 0.03 electron. A positive imbalance makes Vzz more positive, but uneven p orbitals, which aren't counted, often outweigh it.", "The remaining notes are on the crystal's structure and ground state.", "The ground state leaves out spin–orbit coupling, which is strong on Ru, and can change or remove the moments, and with them the order and any gap."]}, "run_times": {"this_property": ["r²SCAN single point with electric field gradients, 2 runs (20 atoms, spin-polarised): 76 s (350 k-points) and 92 s (768 k-points) on 16 vCPUs (AMD EPYC).", "r²SCAN single point (20 atoms, 480 k-points, spin-polarised): 1.7 min on 16 vCPUs (AMD EPYC).", "Together these used 72 vCPU-minutes."]}}